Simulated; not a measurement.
{"formula": "Ca3SiO4Br2", "space_group": "P-1", "property": "infrared spectrum", "method": {"name": "r²SCAN, from the harmonic vibrations at Γ and the Born charges", "program": "dft", "known_error": "In our tests of r²SCAN on 200 measured infrared and Raman lines of 41 crystals, half of the frequencies were within 1.6% and nine in ten within 7%, soft ones worst, but no intensity was compared with a measurement."}, "notes": ["By symmetry, the optical modes are 30Ag, seen in Raman spectra alone; and 27Au, seen in infrared spectra alone.", "Only a few kinds of bond are examined in naming a mode's motion, so it may also stretch others.", "The lines are at their harmonic, transverse frequencies. Stability away from Γ wasn't calculated. Intensities are areas, averaged over directions and for a mole of the formula as it's written. A relative one has the largest as 100, and is null where symmetry forbids the line. Only the main shares of the kinetic energy are given.", "The remaining notes are on the crystal's structure and ground state.", "The gap in r²SCAN is typically 20 to 30% too narrow, by our tests."], "caution": "Some of these results are doubtful; see the notes after them.", "structure": {"cell": {"a": 5.962, "b": 7.598, "c": 8.407, "alpha": 103.02, "beta": 104.9, "gamma": 90.15}, "sites": [["Ca", "2i", 0.1231, 0.26, 0.0298], ["Ca", "2i", 0.3172, 0.9232, 0.7003], ["Ca", "2i", 0.321, 0.4252, 0.6988], ["Si", "2i", 0.3782, 0.746, 0.9876], ["O", "2i", 0.2145, 0.9142, 0.9665], ["O", "2i", 0.2169, 0.566, 0.9684], ["O", "2i", 0.3991, 0.2108, 0.8447], ["O", "2i", 0.4902, 0.7053, 0.8231], ["Br", "2i", 0.2055, 0.6011, 0.3963], ["Br", "2i", 0.2116, 0.0971, 0.3994]], "relaxed_in": "r²SCAN", "starting_structure": "a calculated one from the Materials Cloud three-dimensional crystals database, as copied in the data set Massive Atomic Diversity"}, "values": {"infrared_active_lines": 27, "strongest_line_cm-1": 936, "its_intensity_km_per_mol": 763, "total_intensity_km_per_mol": 5155, "highest_polar_longitudinal_frequency_cm-1": 977, "lines": [{"frequency_cm-1": 50, "symmetry": "Au", "relative_intensity": 13, "raman_active": false, "kinetic_energy": "Ca 69%, Br 30%"}, {"frequency_cm-1": 52, "symmetry": "Ag", "relative_intensity": null, "raman_active": true, "kinetic_energy": "Br 50%, Ca 40%"}, {"frequency_cm-1": 72, "symmetry": "Au", "relative_intensity": 0, "raman_active": false, "kinetic_energy": "Br 59%, Ca 26%"}, {"frequency_cm-1": 72, "symmetry": "Ag", "relative_intensity": null, "raman_active": true, "kinetic_energy": "Br 93%"}, {"frequency_cm-1": 82, "symmetry": "Ag", "relative_intensity": null, "raman_active": true, "kinetic_energy": "Br 49%, Ca 45%"}, {"frequency_cm-1": 87, "symmetry": "Ag", "relative_intensity": null, "raman_active": true, "kinetic_energy": "Ca 67%, Br 21%"}, {"frequency_cm-1": 91, "symmetry": "Au", "relative_intensity": 1, "raman_active": false, "kinetic_energy": "Br 91%"}, {"frequency_cm-1": 97, "symmetry": "Ag", "relative_intensity": null, "raman_active": true, "kinetic_energy": "Br 70%, Ca 26%"}, {"frequency_cm-1": 99, "symmetry": "Au", "relative_intensity": 3, "raman_active": false, "kinetic_energy": "Br 46%, Ca 32%, O 16%"}, {"frequency_cm-1": 99, "symmetry": "Au", "relative_intensity": 2, "raman_active": false, "kinetic_energy": "Br 53%, O 20%, Ca 16%"}, {"frequency_cm-1": 106, "symmetry": "Ag", "relative_intensity": null, "raman_active": true, "kinetic_energy": "Br 97%"}, {"frequency_cm-1": 107, "symmetry": "Au", "relative_intensity": 3, "raman_active": false, "kinetic_energy": "Br 78%, Ca 17%"}, {"frequency_cm-1": 112, "symmetry": "Au", "relative_intensity": 16, "raman_active": false, "kinetic_energy": "Br 49%, Ca 47%"}, {"frequency_cm-1": 113, "symmetry": "Ag", "relative_intensity": null, "raman_active": true, "kinetic_energy": "Br 76%, Ca 16%"}, {"frequency_cm-1": 126, "symmetry": "Ag", "relative_intensity": null, "raman_active": true, "kinetic_energy": "Br 51%, Ca 42%"}, {"frequency_cm-1": 129, "symmetry": "Ag", "relative_intensity": null, "raman_active": true, "kinetic_energy": "Br 56%, Ca 37%"}, {"frequency_cm-1": 133, "symmetry": "Au", "relative_intensity": 1, "raman_active": false, "kinetic_energy": "Ca 55%, Br 33%"}, {"frequency_cm-1": 141, "symmetry": "Ag", "relative_intensity": null, "raman_active": true, "kinetic_energy": "O 47%, Ca 33%, Si 17%"}, {"frequency_cm-1": 147, "symmetry": "Ag", "relative_intensity": null, "raman_active": true, "kinetic_energy": "Ca 56%, Br 17%, O 17%"}, {"frequency_cm-1": 150, "symmetry": "Ag", "relative_intensity": null, "raman_active": true, "kinetic_energy": "Ca 72%, O 21%"}, {"frequency_cm-1": 153, "symmetry": "Au", "relative_intensity": 37, "raman_active": false, "kinetic_energy": "Ca 74%"}, {"frequency_cm-1": 161, "symmetry": "Au", "relative_intensity": 2, "raman_active": false, "kinetic_energy": "Ca 76%, O 16%"}, {"frequency_cm-1": 167, "symmetry": "Ag", "relative_intensity": null, "raman_active": true, "kinetic_energy": "Ca 61%, O 24%"}, {"frequency_cm-1": 173, "symmetry": "Ag", "relative_intensity": null, "raman_active": true, "kinetic_energy": "Ca 62%, O 23%"}, {"frequency_cm-1": 181, "symmetry": "Au", "relative_intensity": 10, "raman_active": false, "kinetic_energy": "Ca 74%, O 17%"}, {"frequency_cm-1": 210, "symmetry": "Ag", "relative_intensity": null, "raman_active": true, "kinetic_energy": "O 54%, Ca 37%"}, {"frequency_cm-1": 213, "symmetry": "Au", "relative_intensity": 23, "raman_active": false, "kinetic_energy": "O 63%, Ca 16%, Si 15%"}, {"frequency_cm-1": 216, "symmetry": "Ag", "relative_intensity": null, "raman_active": true, "kinetic_energy": "O 65%, Ca 22%"}, {"frequency_cm-1": 226, "symmetry": "Au", "relative_intensity": 31, "raman_active": false, "kinetic_energy": "O 72%, Ca 23%", "motion": "turns SiO₄ groups"}, {"frequency_cm-1": 244, "symmetry": "Ag", "relative_intensity": null, "raman_active": true, "kinetic_energy": "Ca 89%"}, {"frequency_cm-1": 244, "symmetry": "Au", "relative_intensity": 0, "raman_active": false, "kinetic_energy": "O 67%, Ca 32%"}, {"frequency_cm-1": 266, "symmetry": "Ag", "relative_intensity": null, "raman_active": true, "kinetic_energy": "O 81%, Ca 18%"}, {"frequency_cm-1": 270, "symmetry": "Au", "relative_intensity": 52, "raman_active": false, "kinetic_energy": "Ca 59%, O 38%"}, {"frequency_cm-1": 294, "symmetry": "Au", "relative_intensity": 4, "raman_active": false, "kinetic_energy": "Ca 91%"}, {"frequency_cm-1": 294, "symmetry": "Ag", "relative_intensity": null, "raman_active": true, "kinetic_energy": "Ca 69%, O 28%"}, {"frequency_cm-1": 327, "symmetry": "Au", "relative_intensity": 21, "raman_active": false, "kinetic_energy": "O 51%, Ca 31%, Si 18%"}, {"frequency_cm-1": 338, "symmetry": "Ag", "relative_intensity": null, "raman_active": true, "kinetic_energy": "O 55%, Ca 31%"}, {"frequency_cm-1": 341, "symmetry": "Ag", "relative_intensity": null, "raman_active": true, "kinetic_energy": "O 54%, Ca 36%"}, {"frequency_cm-1": 345, "symmetry": "Au", "relative_intensity": 62, "raman_active": false, "kinetic_energy": "O 59%, Ca 36%"}, {"frequency_cm-1": 424, "symmetry": "Ag", "relative_intensity": null, "raman_active": true, "kinetic_energy": "O 84%", "motion": "bends SiO₄ groups"}, {"frequency_cm-1": 442, "symmetry": "Au", "relative_intensity": 0, "raman_active": false, "kinetic_energy": "O 87%", "motion": "bends SiO₄ groups"}, {"frequency_cm-1": 459, "symmetry": "Ag", "relative_intensity": null, "raman_active": true, "kinetic_energy": "O 88%", "motion": "bends SiO₄ groups"}, {"frequency_cm-1": 494, "symmetry": "Au", "relative_intensity": 0, "raman_active": false, "kinetic_energy": "O 96%", "motion": "bends SiO₄ groups"}, {"frequency_cm-1": 504, "symmetry": "Au", "relative_intensity": 14, "raman_active": false, "kinetic_energy": "O 73%, Si 22%", "motion": "bends SiO₄ groups"}, {"frequency_cm-1": 504, "symmetry": "Ag", "relative_intensity": null, "raman_active": true, "kinetic_energy": "O 74%, Si 21%", "motion": "bends SiO₄ groups"}, {"frequency_cm-1": 522, "symmetry": "Au", "relative_intensity": 68, "raman_active": false, "kinetic_energy": "O 83%", "motion": "bends SiO₄ groups"}, {"frequency_cm-1": 535, "symmetry": "Au", "relative_intensity": 16, "raman_active": false, "kinetic_energy": "O 80%, Si 16%", "motion": "bends SiO₄ groups"}, {"frequency_cm-1": 551, "symmetry": "Ag", "relative_intensity": null, "raman_active": true, "kinetic_energy": "O 75%, Si 21%", "motion": "bends SiO₄ groups"}, {"frequency_cm-1": 578, "symmetry": "Ag", "relative_intensity": null, "raman_active": true, "kinetic_energy": "O 92%", "motion": "bends SiO₄ groups"}, {"frequency_cm-1": 818, "symmetry": "Au", "relative_intensity": 7, "raman_active": false, "kinetic_energy": "O 95%", "motion": "stretches Si–O symmetrically"}, {"frequency_cm-1": 823, "symmetry": "Ag", "relative_intensity": null, "raman_active": true, "kinetic_energy": "O 95%", "motion": "stretches Si–O"}, {"frequency_cm-1": 852, "symmetry": "Ag", "relative_intensity": null, "raman_active": true, "kinetic_energy": "O 58%, Si 41%", "motion": "stretches Si–O antisymmetrically"}, {"frequency_cm-1": 865, "symmetry": "Au", "relative_intensity": 95, "raman_active": false, "kinetic_energy": "O 57%, Si 42%", "motion": "stretches Si–O antisymmetrically"}, {"frequency_cm-1": 919, "symmetry": "Au", "relative_intensity": 91, "raman_active": false, "kinetic_energy": "O 55%, Si 45%", "motion": "stretches Si–O antisymmetrically"}, {"frequency_cm-1": 926, "symmetry": "Ag", "relative_intensity": null, "raman_active": true, "kinetic_energy": "O 55%, Si 45%", "motion": "stretches Si–O antisymmetrically"}, {"frequency_cm-1": 936, "symmetry": "Au", "relative_intensity": 100, "raman_active": false, "kinetic_energy": "O 52%, Si 48%", "motion": "stretches Si–O antisymmetrically"}, {"frequency_cm-1": 960, "symmetry": "Ag", "relative_intensity": null, "raman_active": true, "kinetic_energy": "O 53%, Si 46%", "motion": "stretches Si–O antisymmetrically"}]}, "ground_state": {"method": "r²SCAN", "program": "dft", "energy_above_hull_meV_per_atom": 17, "magnetic_order": "none"}, "notes_on_the_results": {"notes": ["The second strongest line, at 865 cm⁻¹, is 95% as strong as the strongest, so a small error could make them change places.", "The Born charges, as means over directions and each element's atoms, are 2.45 for Ca, 2.86 for Si, −1.96 for O and −1.18 for Br. A line's dipole needn't follow from the mean Born charges, since their principal values run from −2.58 to −1.53 for O.", "The remaining notes are on the crystal's structure and ground state.", "The crystal lies 17 meV per atom above another structure of this formula, one built by analogy with a form of Ca₃SiO₄Cl₂, in space group P2_1/c."]}, "run_times": {"this_property": ["r²SCAN DFPT Γ-point phonons, permittivity and Born charges with their ground state (20 atoms, 36 k-points, further k-points of its own for the field's response): 63 s on 16 vCPUs (AMD EPYC)."]}}